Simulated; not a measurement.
{"series": "Ir(CO)3* + AlH3Cl* → IrH(CO)3* + AlH2Cl*, on the clean faces of conductors", "what_changes": "the face", "about": "These values are gathered from the members' own records, and the series may have further members that aren't given here. A pair of members is compared in the methods that have both. The methods disagree on it if two put it in opposite orders, each by more than any stated margin, and it's otherwise too close to tell if one is within that margin. Signs are counted likewise. A percentage is null where the mean size is within the margin. Agreement between methods doesn't show that they're right.", "quantities": [{"quantity": "the reaction's energy, in eV", "methods_and_checks": ["Plane-wave PAW DFT. rev-vdW-DF2 made the structures and vibrations, from starts that learned potentials proposed, and r²SCAN+rVV10, optB88-vdW and RPBE are single points on those structures. optB88-vdW is close kin to rev-vdW-DF2, so their agreement shows little, and RPBE has no dispersion, so it binds large fragments too weakly. A star marks what is adsorbed. Each fragment is alone in its cell on a clean face, where a film that grows is crowded and rough. Energies are electronic, with no zero-point energy unless they say so. Against 9 binding energies of H, O and small molecules on Ru, Rh and Ir, derived from measurements, the mean absolute error was 0.33 eV (29% of the mean size) in rev-vdW-DF2, 0.49 (43%) in r²SCAN+rVV10, 0.33 (29%) in optB88-vdW and 0.29 (25%) in RPBE. In rev-vdW-DF2, all of them were too strong. RPBE's error is mostly that of NH₃ and two alkanes, which it binds too weakly or not at all. In rev-vdW-DF2, 7 differences between them of over 0.2 eV (0.61 on average) were 25% off, and 100% had the right sign. So rev-vdW-DF2 missed our pass mark (0.2 eV and 25%, with differences under 50% off and 85% right in sign). Trends between faces are barely tested. No measured case had a halogen, a precursor or a large ligand, or was on Mo or a compound. In all 26 whole reactions that were checked against tabulated enthalpies (of metal halides, carbonyls and RuO₄), all four methods put the way from the gaseous precursor to the film too far uphill, by a mean 1.6 to 1.9 eV a molecule (47% to 57% of the mean size). Their spread doesn't show this error, and how it's shared among the steps is unknown."], "members": [{"member": "Ir(111)", "note": "AlH3Cl* is 1.03 eV higher in rev-vdW-DF2 in the lowest pose found with no bond past the usual limit. AlH2Cl* is 1.02 eV higher in rev-vdW-DF2 in the lowest pose found with no bond past the usual limit.", "rev-vdW-DF2": 0.18, "r²SCAN+rVV10": 0.21, "optB88-vdW": 0.18, "RPBE": 0.17}, {"member": "IrAl(110)", "rev-vdW-DF2": -0.02, "r²SCAN+rVV10": -0.15, "optB88-vdW": 0.04, "RPBE": -0.22}], "agreement": {"margin": 0.05, "all methods but RPBE": {"on_each_member's_sign": {"agree": 1, "disagree": 0, "too_close_to_tell": 1}, "on_each_pair's_order": {"agree": 1, "disagree": 0}}, "all methods": {"on_each_member's_sign": {"agree": 1, "disagree": 0, "too_close_to_tell": 1}, "on_each_pair's_order": {"agree": 1, "disagree": 0}}, "r²SCAN+rVV10 against rev-vdW-DF2": {"on_each_member's_sign": {"agree": 1, "disagree": 0, "too_close_to_tell": 1}, "on_each_pair's_order": {"agree": 1, "disagree": 0}, "mean_difference": -0.05, "mean_absolute_difference_as_percent_of_the_mean_size": 80.0, "mean_absolute_difference_in_changes_between_members_as_percent_of_their_mean_size": 80.0}, "optB88-vdW against rev-vdW-DF2": {"on_each_member's_sign": {"agree": 1, "disagree": 0, "too_close_to_tell": 1}, "on_each_pair's_order": {"agree": 1, "disagree": 0}, "mean_difference": 0.03, "mean_absolute_difference_as_percent_of_the_mean_size": 30.0, "mean_absolute_difference_in_changes_between_members_as_percent_of_their_mean_size": 30.0}, "RPBE against rev-vdW-DF2": {"on_each_member's_sign": {"agree": 1, "disagree": 0, "too_close_to_tell": 1}, "on_each_pair's_order": {"agree": 1, "disagree": 0}, "mean_difference": -0.105, "mean_absolute_difference_as_percent_of_the_mean_size": 105.0, "mean_absolute_difference_in_changes_between_members_as_percent_of_their_mean_size": 95.0}}}, {"quantity": "the barrier, as the rise from the reactants to the highest of them, the top and the products, in eV", "methods_and_checks": ["Plane-wave PAW DFT. rev-vdW-DF2 made the structures and vibrations, from starts that learned potentials proposed, and r²SCAN+rVV10, optB88-vdW and RPBE are single points on those structures. optB88-vdW is close kin to rev-vdW-DF2, so their agreement shows little, and RPBE has no dispersion, so it binds large fragments too weakly. A star marks what is adsorbed. Each fragment is alone in its cell on a clean face, where a film that grows is crowded and rough. Energies are electronic, with no zero-point energy unless they say so. Against 15 barriers of small molecules on Ru, Rh, Ir and NiAl, derived from measurements (three are those of functionals that match molecular beams, one of them RPBE), the mean absolute error was 0.41 eV (46% of the mean size) in rev-vdW-DF2, 0.50 (55%) in r²SCAN+rVV10, 0.35 (39%) in optB88-vdW and 0.16 (18%) in RPBE. On average rev-vdW-DF2 put the 7 from the gas 0.56 eV (77%) too low, the 5 splittings on the surface 0.29 eV (31%) too low and the 3 recombinations 0.28 eV (22%) too high. In rev-vdW-DF2, 29 differences between them of over 0.2 eV (0.87 on average) were 58% off, and 86% had the right sign. So rev-vdW-DF2 missed our pass mark (0.2 eV and 25%, with differences under 50% off and 85% right in sign). RPBE met it. Trends between faces are barely tested. No measured case had a halogen, a precursor or a large ligand, or was on Mo or a silicide. In all 26 whole reactions that were checked against tabulated enthalpies (of metal halides, carbonyls and RuO₄), all four methods put the way from the gaseous precursor to the film too far uphill, by a mean 1.6 to 1.9 eV a molecule (47% to 57% of the mean size). Their spread doesn't show this error, and how it's shared among the steps is unknown."], "members": [{"member": "Ir(111)", "note": "The Al–H distance is already 2.14 Å in the minimum before this saddle, which is past what counts as a bond. AlH3Cl* is 1.03 eV higher in rev-vdW-DF2 in the lowest pose found with no bond past the usual limit. AlH2Cl* is 1.02 eV higher in rev-vdW-DF2 in the lowest pose found with no bond past the usual limit.", "rev-vdW-DF2": 0.36, "r²SCAN+rVV10": 0.43, "optB88-vdW": 0.37, "RPBE": 0.45}, {"member": "IrAl(110)", "r²SCAN+rVV10": 0.83, "optB88-vdW": 0.83, "RPBE": 0.79}]}]}